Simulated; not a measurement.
{"formula": "NbV2O6", "space_group": "P1", "property": "lattice thermal conductivity", "of": {"temperature_K": 600}, "method": {"name": "the phonons' Boltzmann equation with three-phonon, four-phonon and isotope scattering but none by spins, and wave-like tunnelling between branches, on forces from r²SCAN+U", "program": "The DFT code, phono3py 4.13 and FourPhonon 1.3, with our own scripts for the force constants", "known_error": "In our test of r²SCAN near 300 K on 44 crystals that are bonded in three dimensions, it lay typically 13% above single crystals' measured values and 50% above polycrystals', and one in ten was off by a factor of 2. None of those was a metal or a magnet, or held hydrogen."}, "notes": ["Nb and V are ordered here on sites with like surroundings, over which a real sample may mix them at random. The conductivity is the ordered model's. Scattering by disorder is left out, so the disordered alloy's may be several times lower, above all where it mixes unlike masses.", "The conductivity is a mean over directions, for the perfect lattice as it is at 0 K, whether or not that survives to this temperature.", "The force constants were fitted to the forces in 142 randomly displaced supercells, with Born charges found by perturbation theory with PBEsol+U, on the crystal as relaxed in that, with a U of 2.4 eV on V.", "The forces are those of the antiferromagnetic state that was calculated, at 0 K. Heat that the spins carry is left out, and so is their scattering of phonons. That scattering would lower the lattice's part, above all where the spins are disordered. In our test at 300 K, MnF₂, MnO and MnTe, and NiO and Fe₂O₃ with a U, came out at 0.7 to 1.4 times their measured conductivities, but Cr₂O₃ at 3.4 times.", "The strongest bonds set the cubic forces' share, which says little of a loosely held atom.", "The carriers' medians are weighted by the heat that each mode carries, and that of the free path needn't be the product of the other two. These medians follow whichever modes still carry the heat, so more scattering can raise them.", "Branches are counted from the lowest at each wavevector.", "The phonons' mesh has 1,053 wavevectors, and a listed mode's share of the heat is that of all its equivalent wavevectors together. The modes nearest Γ also stand for the longer waves that the mesh misses, so their shares, and those of the lowest frequencies, depend on the mesh.", "Tunnelling between branches is in the conductivity, and is left out of the shares of the heat and of the medians.", "An element's sites are numbered in the order in which the structure lists them.", "The heat capacity and the diffusivity too are the vibrations' alone.", "Wavevectors q are in the reciprocal axes of the conventional cell.", "The remaining notes are on the crystal's structure and ground state.", "In our tests on oxides, the gap in r²SCAN with a U missed measured ones by 0.5 eV on average, and was about as often too wide as too narrow.", "r²SCAN+U can choose the wrong magnetic order, or give one to a crystal that really has none."], "structure": {"cell": {"a": 3.711, "b": 5.093, "c": 6.162, "alpha": 67.98, "beta": 78.98, "gamma": 73.45}, "sites": [["Nb", "1a", 0, 0, 0], ["V", "1a", 0.3406, 0.2133, 0.3736], ["V", "1a", 0.9688, 0.6927, 0.5639], ["O", "1a", 0.1274, 0.277, 0.6838], ["O", "1a", 0.1777, 0.6304, 0.2644], ["O", "1a", 0.4741, 0.1386, 0.0553], ["O", "1a", 0.4928, 0.7565, 0.5475], ["O", "1a", 0.892, 0.1128, 0.3434], ["O", "1a", 0.9295, 0.7655, 0.857]], "relaxed_in": "r²SCAN+U (U = 1 eV on V)", "starting_structure": "a calculated one from the Alexandria database"}, "values": {"conductivity_W_per_m_K": 4.5, "conductivity_by_axis_W_per_m_K": {"a": 4.9, "b": 4.1, "c": 4.6}, "principal_conductivities_W_per_m_K": [3.9, 4.6, 4.9], "isotopically_pure_conductivity_W_per_m_K": 4.5, "conductivity_in_100_nm_grains_W_per_m_K": 3.6, "conductivity_by_axis_within_one_100_nm_grain_W_per_m_K": {"a": 4.0, "b": 3.2, "c": 3.7}, "frequency_below_which_heat_is_carried_in_100_nm_grains_cm-1": {"50%": 98, "90%": 339}, "percent_of_heat_by_the_lowest_three_branches_in_100_nm_grains": 73, "lattice_thermal_diffusivity_mm2_per_s": 1.3, "isochoric_heat_capacity_MJ_per_m3_K": 3.31, "heat_carriers": {"median_free_path_nm": 16, "median_speed_km_per_s": 3.7, "median_lifetime_ps": 3.9, "percent_of_heat_capacity_that_carries_half_the_heat": 0.84}, "frequency_below_which_heat_is_carried_cm-1": {"50%": 80, "90%": 292}, "percent_of_heat_by_frequency_cm-1": {"0 to 50": 25, "50 to 100": 37, "100 to 150": 17, "150 to 200": 6, "200 to 250": 4, "250 to 300": 3, "300 to 350": 2, "350 to 400": 2, "400 to 450": 1, "over 450": 5}, "percent_of_heat_by_branch": {"1": 33, "2": 25, "3": 21, "4": 3, "5": 3, "6": 1, "7 to 27": 14}, "modes_that_carry_the_most_heat": [{"branch": 1, "at": "q = (1/13, 0, 0)", "equivalent_wavevectors": 2, "frequency_cm-1": 23, "speed_km_per_s": 3.7, "lifetime_ps": 45, "percent_of_heat": 2.3}, {"branch": 1, "at": "q = (0, 1/9, 0)", "equivalent_wavevectors": 2, "frequency_cm-1": 22, "speed_km_per_s": 3.0, "lifetime_ps": 64, "percent_of_heat": 2.1}, {"branch": 1, "at": "q = (0, 0, 1/9)", "equivalent_wavevectors": 2, "frequency_cm-1": 25, "speed_km_per_s": 4.0, "lifetime_ps": 42, "percent_of_heat": 2.1}, {"branch": 2, "at": "q = (1/13, 0, 0)", "equivalent_wavevectors": 2, "frequency_cm-1": 31, "speed_km_per_s": 4.1, "lifetime_ps": 31, "percent_of_heat": 1.9}, {"branch": 2, "at": "q = (0, 1/9, 0)", "equivalent_wavevectors": 2, "frequency_cm-1": 34, "speed_km_per_s": 4.2, "lifetime_ps": 28, "percent_of_heat": 1.8}, {"branch": 3, "at": "q = (0, 1/9, 0)", "equivalent_wavevectors": 2, "frequency_cm-1": 55, "speed_km_per_s": 6.7, "lifetime_ps": 9.3, "percent_of_heat": 1.6}, {"branch": 1, "at": "q = (0, 1/9, 1/9)", "equivalent_wavevectors": 2, "frequency_cm-1": 28, "speed_km_per_s": 3.7, "lifetime_ps": 28, "percent_of_heat": 1.4}, {"branch": 3, "at": "q = (1/13, 0, 0)", "equivalent_wavevectors": 2, "frequency_cm-1": 58, "speed_km_per_s": 7.7, "lifetime_ps": 6.5, "percent_of_heat": 1.4}], "heat_capacity_weighted_anharmonic_linewidth_percent_of_frequency": 3.8, "cubic_forces_at_classical_thermal_displacements_percent_of_harmonic": 20, "four_phonon_percent_of_heat_carrying_phonons_scattering": 7, "tunnelling_percent_of_conductivity": 14}, "ground_state": {"method": "r²SCAN+U", "program": "dft", "energy_above_hull_meV_per_atom": 69, "magnetic_order": "antiferromagnetic"}, "notes_on_the_results": {"notes": ["The direction of the lowest principal value lies 17° from the normal to a and c.", "The conductivity would be 6% higher without four-phonon scattering, and unchanged in the relaxation-time approximation.", "Our own correction for the longest sound waves, which phono3py's mesh samples poorly, gives 12% of the conductivity.", "The grains' walls are taken to scatter every phonon. The conductivity in grains includes 0.62 W/(m K) of tunnelling, which was calculated again with the walls' scattering added to the modes' widths. The values by axis within one grain include tunnelling.", "Tunnelling isn't calculated again for the mean values without four-phonon scattering and with one isotope of each element, but is held at 0.62 W/(m K).", "By the fitted force constants, the lowest optical mode at Γ is 177 cm⁻¹, with 45% of its kinetic energy on V (33% on V1 and 12% on V2), 37% on O (17% on O6) and 18% on Nb; and the lowest mode of the waves that double the cell, at q = (0, 1/2, 0), is 78 cm⁻¹, moving the atoms mostly along a, with 44% of its kinetic energy on Nb, 28% on O and 28% on V (14% on V2 and 13% on V1). A mode can be low because its atoms are heavy, so these shares needn't show which atom is held most loosely.", "A separate calculation of its harmonic spectrum, by frozen waves, found no imaginary mode at its own wavevectors."]}, "run_times": {"this_property": ["Drawing of randomly displaced supercells: 4 s on 4 vCPUs (AMD EPYC).", "r²SCAN+U single point, 146 runs (spin-polarised): from 17 s (54 atoms, 9 k-points) to 5.6 min (90 atoms, 9 k-points) on 16 vCPUs, summing to 2.5 h.", "PBEsol+U single point, 4 runs (18 atoms, spin-polarised): from 15 s (36 k-points, light settings) to 23 s (48 k-points) on 4 vCPUs (AMD EPYC), summing to 75 s.", "PBEsol+U single point (18 atoms, 210 k-points, spin-polarised): 27 s on 16 vCPUs (AMD EPYC).", "PBEsol+U search for the lowest filling of the orbitals, 2 runs (18 atoms, 12 k-points, spin-polarised, light settings): 7 to 21 s each on 4 vCPUs (AMD EPYC).", "PBEsol+U relaxation (18 atoms, 48 k-points, spin-polarised, 7 steps): 26 s on 16 vCPUs (AMD EPYC).", "PBEsol+U single point with band energies, 3 runs (18 atoms, 210 k-points, spin-polarised): from 29 s (bands at 15 k-points) to 51 s (bands at 185 k-points) on 16 vCPUs (AMD EPYC), summing to 1.9 min.", "PBEsol+U DFPT permittivity and Born charges with their ground state (18 atoms, 120 k-points, further k-points of its own for the field's response, spin-polarised): 59 s on 16 vCPUs (AMD EPYC).", "phono3py and FourPhonon, phonon Boltzmann transport with three-phonon scattering and randomly sampled four-phonon processes, after a fit of force constants to given forces (9 atoms, 1,053 three-phonon q-points): 12 min on 16 vCPUs (AMD EPYC).", "Together these used 44 vCPU-hours."]}}